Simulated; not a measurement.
{"formula": "NdAlGe", "space_group": "I4_1md", "property": "sound speeds, the Debye temperature, and rough estimates of the thermal conductivity", "method": {"name": "Christoffel's equation for sound, starting from the crystal as relaxed in AM05", "program": "VASP 6.6.1", "run_in": "AM05", "by_quantity": ["Debye temperature, longitudinal speed of sound, transverse speed of sound: AM05, from the elastic constants"], "in_general": "The elastic constants, from strained cells in the ground state's own method, give the speeds and the Debye temperature. Cahill's model gives the conductivity of a glass, and Slack's formula a rough one for the crystal, with no scattering calculated and the anharmonicity guessed from Poisson's ratio. In our test on 51 measured crystals, with r²SCAN's elastic constants, Slack's was typically off by a factor of 2.6, either way. The ground state's own program gives the stresses. Our own scripts fit the elastic constants to them, and apply the published formulas.", "caveats": ["Our PAW files hold the 4f electrons of Nd in the core, as those of a trivalent ion, so its 4f moments and levels are left out unless a method treats that shell by name."]}, "values": {"longitudinal_sound_speed_of_a_polycrystal_in_km/s": 5.12, "shear_sound_speed_of_a_polycrystal_in_km/s": 3.08, "Debye_mean_of_the_sound_speeds_in_km/s": 3.39, "highest_sound_speed_in_any_direction_in_km/s": 5.42, "lowest_sound_speed_in_any_direction_in_km/s": 2.6, "acoustic_impedance_of_a_polycrystal_in_MRayl": 32.0, "Debye_temperature_from_the_elastic_constants_in_K": 363, "least_lattice_thermal_conductivity_at_300_K_by_Cahill's_model_in_W/(m_K)": 0.74, "lattice_thermal_conductivity_at_300_K_by_Slack's_formula_in_W/(m_K)": null}, "structure": {"cell": {"a": 4.206, "c": 14.662}, "sites": [["Nd", "4a", 0, 0, 0], ["Al", "4a", 0, 0, 0.4155], ["Ge", "4a", 0, 0, 0.581]], "relaxed_in": "AM05", "starting_structure": "a calculated one from the Materials Project"}, "notes_on_the_results": {"notes": ["Sound, from the elastic constants by VASP's AM05: in a polycrystal 5.12 km/s lengthwise and 3.08 in shear, from a bulk modulus of 84.7 GPa, a shear modulus of 59.4 GPa and a density of 6.25 g/cm³. Its acoustic impedance is 32.0 MRayl.", "The three waves' speeds in km/s are 4.66, 3.49 and 3.21 along a; 5.42, 3.21 and 3.21 along c. Over all directions they range from 2.60 to 5.42.", "Debye temperature: 363 K, from a mean speed of 3.39 km/s, which is over the single crystal's directions and weights the slowest waves most.", "Cahill's model gives 0.74 W/(m K) at 300 K for the conductivity that its lattice would have as a glass, which is roughly the least that it could have.", "In AM05 it is a metal, whose electrons carry and scatter heat, so Slack's estimate is left out."]}, "run_times": {"this_calculation": ["The learned potential PET-OMat, finite-difference Hessian to precondition DFT's relaxation, 4 runs (6 atoms): 7 s each on 4 vCPUs (Intel Xeon), summing to 28 s.", "VASP, AM05 relaxation in a fixed cell for the elastic constants, 4 runs (6 atoms, 16×16×16 k-mesh): from 7.8 min (2 steps) to 36 min (3 steps) on 16 vCPUs, summing to 72 min.", "Together these used 19 vCPU-hours."]}}